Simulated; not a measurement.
{"material": "amorphous Sc₀.₇Hf₀.₃O₁.₆₅ on Si", "family": "amorphous insulators on silicon, germanium and other cubic channels", "design": {"channel": "Si", "host": "Sc", "guest": "Hf", "share": 0.3, "nitrogen": 0}, "what": "one periodic stack of amorphous Sc₀.₇Hf₀.₃O₁.₆₅ and Si(001), with two interfaces", "formula": "Hf13Sc30O87Si88", "method": "A stack is periodic, with two abrupt interfaces on Si(001), and has no native oxide, interlayer, hydrogen or fixed charge. The insulator has just enough extra anions to take the electrons of the faces' cut bonds. The insulator was melted and quenched between the faces by the learned potential PET-MAD, with every mass set to 25 u, under restraints that keep the channel whole, its back bonds free of anions, the anions apart and the film unpolarised. Then r²SCAN relaxed it for up to about eight steps at one k-point, with the channel's inner planes held, and lined up the two sides by the potentials at their atoms. The insulator's edges are medians over 6 cells of the glass alone, which PET-MAD quenched and r²SCAN relaxed. They are from PBE0 with 1/ε∞ of exact exchange, in one snapshot of PET-MAD's zero-point and 300 K vibrations. The channel's edges are HSE06's at r²SCAN's lattice, with the valence edge raised as spin–orbit coupling raises r²SCAN's. The code is our DFT code, but for the channel's lattice and spin–orbit shift and the glass's ε∞, which are VASP's.", "check_against_measurements": {"summary": "This method failed its check, against internal photoemission from one group on 12 channels and photoemission from seven groups on silicon. Between channels, a change in the insulator's conduction edge over the channel's valence edge was 0.68 eV off (root mean square), where 0.5 was allowed and predicting no change gives 0.70. A change of insulator was 0.69 eV off for electrons, against 0.64, and 0.87 for holes, against 0.92. Without silica, both were about twice as far off as predicting no change. Against internal photoemission, the conduction edges of insulators other than silica lay 0.5 eV too low on silicon, on average, and 0.5 eV too high on germanium. Barriers for holes were 0.7 eV too high on average, and Al₂O₃'s and HfO₂'s on silicon 0.9 to 2.3 eV too high. Nine of the alloy channels weren't compared, SiGe among them. The channel's gap, which the barrier for electrons subtracts, is unchecked, as are the density, the permittivity and the bonds.", "properties": {}}, "caveats": ["The potential feels no long-range field, and it sets where the ions near the interface end up, and so the interface's dipole. Melting eight pairs again in r²SCAN moved their mean barriers by up to 0.7 eV, and the standard errors leave that out.", "A stack has a gap if r²SCAN gives it over 0.3 eV at its one k-point. The others are averaged in, and the mean is unsound if they are the majority.", "By our own rule, a cell is partly crystallised if its cations' strongest Bragg peak is over half a perfect crystal's. Glassy ones have 0.15 to 0.4 of it, and some lie between.", "The hybrid's gaps of these glasses can miss those of real films by about 2 eV either way. Silica's is 9.9 eV against a measured 8.9 (Afanas'ev and Stesmans, 2000)."], "against_photoemission": "This very pair wasn't compared. In the check's Sc₂O₃ on Si, the insulator's conduction edge over the channel's valence edge is 0.33 eV below one group's measured value, and the barrier for holes is 0.51 eV above what follows from that group's gap of the insulator. This design may miss by another amount.", "this_stack": {"electron_barrier_ev": 1.917, "hole_barrier_ev": 2.934, "r2scan_gap_at_one_k_point_ev": 1.211}, "mean_of_all_stacks": {"electron_barrier_ev": 1.392, "hole_barrier_ev": 3.458, "percent_with_a_gap": 100.0}, "partly_crystallised": false, "strongest_bragg_peak_of_the_cations": 0.292, "mean_atom_of_the_channel_faces": {"bonds_to_insulator_anions": 2.0, "bonds_to_insulator_cations": 0.0, "bonds_along_the_face": 0.0, "share_with_under_four_bonds": 0.0}, "largest_force_left_ev_angstrom": 0.198, "quench_ps": 13.8, "structure_from_learned_potential": {"lattice_angstrom": [[10.88, 0.0, 0.0], [0.0, 10.88, 0.0], [0.0, 0.0, 30.664]], "sites_fractional": [["Si", 0.0294, 0.0228, 0.446], ["Si", 0.2445, 0.2226, 0.4463], ["Si", 0.0148, 0.5234, 0.4477], ["Si", 0.2226, 0.7369, 0.4454], ["Si", 0.5205, 0.0233, 0.4443], ["Si", 0.7269, 0.2365, 0.4527], ["Si", 0.5284, 0.5193, 0.4532], ["Si", 0.7269, 0.7421, 0.4422], ["Si", 0.1286, 0.3747, 0.4052], ["Si", 0.3769, 0.1227, 0.3982], ["Si", 0.1224, 0.8764, 0.399], ["Si", 0.3752, 0.622, 0.4066], ["Si", 0.6266, 0.3779, 0.4043], ["Si", 0.876, 0.1311, 0.4055], ["Si", 0.623, 0.881, 0.3983], ["Si", 0.8741, 0.6278, 0.4016], ["Si", 0.9995, 0.2543, 0.3581], ["Si", 0.2517, 0.9971, 0.3545], ["Si", 0.9973, 0.7511, 0.3552], ["Si", 0.2521, 0.4991, 0.3582], ["Si", 0.502, 0.2545, 0.3564], ["Si", 0.7555, 0.0052, 0.3566], ["Si", 0.4951, 0.7487, 0.3571], ["Si", 0.7511, 0.4987, 0.3568], ["Si", 0.125, 0.125, 0.3105], ["Si", 0.375, 0.375, 0.3105], ["Si", 0.125, 0.625, 0.3105], ["Si", 0.375, 0.875, 0.3105], ["Si", 0.625, 0.125, 0.3105], ["Si", 0.875, 0.375, 0.3105], ["Si", 0.625, 0.625, 0.3105], ["Si", 0.875, 0.875, 0.3105], ["Si", 0.0, 0.0, 0.2661], ["Si", 0.25, 0.25, 0.2661], ["Si", 0.0, 0.5, 0.2661], ["Si", 0.25, 0.75, 0.2661], ["Si", 0.5, 0.0, 0.2661], ["Si", 0.75, 0.25, 0.2661], ["Si", 0.5, 0.5, 0.2661], ["Si", 0.75, 0.75, 0.2661], ["Si", 0.125, 0.375, 0.2218], ["Si", 0.375, 0.125, 0.2218], ["Si", 0.125, 0.875, 0.2218], ["Si", 0.375, 0.625, 0.2218], ["Si", 0.625, 0.375, 0.2218], ["Si", 0.875, 0.125, 0.2218], ["Si", 0.625, 0.875, 0.2218], ["Si", 0.875, 0.625, 0.2218], ["Si", 0.0, 0.25, 0.1774], ["Si", 0.25, 0.0, 0.1774], ["Si", 0.0, 0.75, 0.1774], ["Si", 0.25, 0.5, 0.1774], ["Si", 0.5, 0.25, 0.1774], ["Si", 0.75, 0.0, 0.1774], ["Si", 0.5, 0.75, 0.1774], ["Si", 0.75, 0.5, 0.1774], ["Si", 0.125, 0.125, 0.133], ["Si", 0.375, 0.375, 0.133], ["Si", 0.125, 0.625, 0.133], ["Si", 0.375, 0.875, 0.133], ["Si", 0.625, 0.125, 0.133], ["Si", 0.875, 0.375, 0.133], ["Si", 0.625, 0.625, 0.133], ["Si", 0.875, 0.875, 0.133], ["Si", 0.0007, 0.9999, 0.0883], ["Si", 0.2509, 0.2463, 0.0851], ["Si", 0.001, 0.4983, 0.0867], ["Si", 0.2504, 0.7478, 0.0905], ["Si", 0.5001, 0.9968, 0.0858], ["Si", 0.753, 0.2488, 0.0918], ["Si", 0.5015, 0.4981, 0.0888], ["Si", 0.7488, 0.7495, 0.0857], ["Si", 0.1223, 0.3687, 0.0399], ["Si", 0.3753, 0.1189, 0.0385], ["Si", 0.1272, 0.8704, 0.0459], ["Si", 0.3697, 0.6194, 0.0462], ["Si", 0.6309, 0.3693, 0.0478], ["Si", 0.8722, 0.1277, 0.0464], ["Si", 0.6241, 0.8706, 0.0383], ["Si", 0.8745, 0.6241, 0.041], ["Si", 0.9717, 0.2628, 0.9967], ["Si", 0.2641, 0.9654, 0.997], ["Si", 0.0236, 0.732, 0.9992], ["Si", 0.2297, 0.5173, 0.9989], ["Si", 0.5311, 0.231, 0.001], ["Si", 0.737, 0.0248, 0.9994], ["Si", 0.4717, 0.7527, 0.9983], ["Si", 0.7666, 0.4727, 0.0005], ["O", 0.1796, 0.0455, 0.8003], ["O", 0.2976, 0.575, 0.5404], ["O", 0.6648, 0.368, 0.6668], ["O", 0.2913, 0.4823, 0.9522], ["Hf", 0.5044, 0.1491, 0.7649], ["O", 0.1521, 0.381, 0.5304], ["O", 0.309, 0.8606, 0.6834], ["O", 0.0061, 0.2727, 0.8106], ["O", 0.7287, 0.0265, 0.5637], ["O", 0.3801, 0.2808, 0.7991], ["O", 0.0219, 0.5077, 0.8998], ["Sc", 0.1364, 0.7667, 0.6236], ["Sc", 0.2445, 0.9427, 0.741], ["O", 0.9987, 0.5692, 0.763], ["Sc", 0.1695, 0.4287, 0.6347], ["O", 0.7482, 0.566, 0.542], ["Hf", 0.6666, 0.7215, 0.5352], ["Sc", 0.6548, 0.399, 0.5501], ["O", 0.2456, 0.6194, 0.6381], ["Hf", 0.5086, 0.482, 0.9318], ["O", 0.9434, 0.9511, 0.6063], ["Sc", 0.0112, 0.3852, 0.7492], ["O", 0.4964, 0.2905, 0.7202], ["O", 0.2004, 0.6829, 0.8983], ["Hf", 0.4989, 0.7958, 0.7985], ["O", 0.4936, 0.3216, 0.9612], ["O", 0.8543, 0.7615, 0.7466], ["O", 0.0191, 0.4704, 0.592], ["O", 0.4753, 0.9728, 0.4918], ["O", 0.431, 0.8058, 0.8591], ["O", 0.3946, 0.1499, 0.6463], ["O", 0.8, 0.4806, 0.8179], ["O", 0.3341, 0.2561, 0.4861], ["O", 0.1307, 0.2493, 0.6391], ["O", 0.1216, 0.6299, 0.4643], ["O", 0.11, 0.0345, 0.6902], ["O", 0.6203, 0.436, 0.8831], ["Sc", 0.3519, 0.771, 0.9109], ["Sc", 0.8265, 0.1291, 0.7204], ["O", 0.3212, 0.7775, 0.7706], ["O", 0.0004, 0.042, 0.8755], ["Sc", 0.7536, 0.9306, 0.6213], ["O", 0.3467, 0.0942, 0.735], ["O", 0.0951, 0.8423, 0.76], ["Hf", 0.2116, 0.4808, 0.8847], ["O", 0.6293, 0.1246, 0.9851], ["O", 0.1254, 0.6242, 0.9897], ["O", 0.0093, 0.1927, 0.9514], ["O", 0.5109, 0.4574, 0.5017], ["Sc", 0.0241, 0.9599, 0.8111], ["Sc", 0.6239, 0.5758, 0.66], ["O", 0.7593, 0.2886, 0.5012], ["O", 0.5346, 0.7628, 0.7298], ["O", 0.8111, 0.3609, 0.5845], ["O", 0.8773, 0.1932, 0.6607], ["Sc", 0.903, 0.6173, 0.703], ["Sc", 0.7991, 0.4777, 0.8904], ["Sc", 0.011, 0.2334, 0.8816], ["Hf", 0.1589, 0.6667, 0.7792], ["Hf", 0.3713, 0.8685, 0.5372], ["Hf", 0.0103, 0.6893, 0.8927], ["Sc", 0.6429, 0.9137, 0.7162], ["O", 0.9941, 0.7908, 0.9499], ["O", 0.3693, 0.8587, 0.9788], ["O", 0.7323, 0.557, 0.7219], ["Hf", 0.4723, 0.323, 0.6395], ["O", 0.9902, 0.441, 0.6856], ["O", 0.628, 0.2699, 0.7998], ["O", 0.6512, 0.0985, 0.7286], ["Hf", 0.8421, 0.3722, 0.6475], ["O", 0.6204, 0.1277, 0.4658], ["O", 0.4653, 0.9962, 0.5735], ["O", 0.6641, 0.7276, 0.811], ["O", 0.8346, 0.6563, 0.8757], ["O", 0.2647, 0.8102, 0.4887], ["Hf", 0.3849, 0.6948, 0.6986], ["Sc", 0.9098, 0.0145, 0.5461], ["Sc", 0.1206, 0.5681, 0.5341], ["O", 0.7603, 0.8082, 0.4889], ["O", 0.5584, 0.4916, 0.6035], ["Sc", 0.9999, 0.9993, 0.9381], ["O", 0.7545, 0.7682, 0.5889], ["Sc", 0.3327, 0.3874, 0.5318], ["O", 0.544, 0.2588, 0.5744], ["O", 0.9151, 0.0254, 0.7648], ["O", 0.8136, 0.5693, 0.6438], ["O", 0.8726, 0.3731, 0.9845], ["Sc", 0.4132, 0.9638, 0.6356], ["O", 0.6976, 0.5151, 0.9559], ["O", 0.6224, 0.6406, 0.4635], ["O", 0.1995, 0.5448, 0.824], ["O", 0.9643, 0.4878, 0.496], ["O", 0.9763, 0.9639, 0.4897], ["O", 0.4825, 0.6732, 0.9515], ["Sc", 0.6455, 0.4072, 0.7377], ["O", 0.3394, 0.4028, 0.5994], ["Sc", 0.2435, 0.186, 0.6868], ["O", 0.4877, 0.7345, 0.5495], ["Sc", 0.8132, 0.2996, 0.8137], ["O", 0.1842, 0.3115, 0.7465], ["Sc", 0.9711, 0.3375, 0.5437], ["O", 0.8096, 0.9528, 0.6863], ["O", 0.8454, 0.3008, 0.8788], ["Sc", 0.9658, 0.8867, 0.7143], ["O", 0.4873, 0.701, 0.6433], ["O", 0.1833, 0.3016, 0.8709], ["O", 0.8285, 0.9848, 0.9612], ["O", 0.309, 0.3622, 0.6778], ["O", 0.5314, 0.967, 0.7832], ["Hf", 0.3594, 0.414, 0.7403], ["Sc", 0.5081, 0.3942, 0.8311], ["O", 0.5868, 0.9365, 0.6555], ["Sc", 0.5767, 0.1023, 0.5405], ["O", 0.8327, 0.3083, 0.7448], ["Sc", 0.3985, 0.5988, 0.5959], ["O", 0.0074, 0.7591, 0.8309], ["O", 0.1366, 0.1231, 0.4602], ["O", 0.0415, 0.7029, 0.5725], ["O", 0.9882, 0.1661, 0.5654], ["O", 0.5009, 0.49, 0.7786], ["O", 0.258, 0.5758, 0.7326], ["O", 0.2734, 0.8654, 0.5923], ["O", 0.4781, 0.5152, 0.6955], ["O", 0.3987, 0.4822, 0.8785], ["Hf", 0.8284, 0.6631, 0.8043], ["O", 0.1834, 0.9889, 0.954], ["Sc", 0.1968, 0.2252, 0.8059], ["Sc", 0.884, 0.6125, 0.5865], ["Sc", 0.0185, 0.1083, 0.6321], ["O", 0.0113, 0.7466, 0.6729]]}, "structure_after_r2scan": {"lattice_angstrom": [[10.88, 0.0, 0.0], [0.0, 10.88, 0.0], [0.0, 0.0, 30.664]], "sites_fractional": [["Si", 0.0269, 0.0264, 0.4437], ["Si", 0.2371, 0.2322, 0.4444], ["Si", 0.0256, 0.5181, 0.4446], ["Si", 0.2278, 0.7396, 0.4425], ["Si", 0.5228, 0.0278, 0.4419], ["Si", 0.7301, 0.2397, 0.4488], ["Si", 0.5315, 0.5176, 0.4494], ["Si", 0.7301, 0.7396, 0.4453], ["Si", 0.1293, 0.3756, 0.4002], ["Si", 0.3767, 0.1287, 0.3987], ["Si", 0.1232, 0.8792, 0.3982], ["Si", 0.3794, 0.624, 0.4051], ["Si", 0.6279, 0.3781, 0.4013], ["Si", 0.876, 0.1319, 0.4031], ["Si", 0.627, 0.8792, 0.3998], ["Si", 0.8762, 0.6276, 0.4031], ["Si", 0.9991, 0.2533, 0.3558], ["Si", 0.2532, 0.0001, 0.3545], ["Si", 0.9981, 0.7509, 0.3554], ["Si", 0.2551, 0.5021, 0.3564], ["Si", 0.5022, 0.2546, 0.3551], ["Si", 0.755, 0.0042, 0.356], ["Si", 0.4988, 0.7502, 0.3566], ["Si", 0.7536, 0.5014, 0.3561], ["Si", 0.125, 0.125, 0.3105], ["Si", 0.375, 0.375, 0.3105], ["Si", 0.125, 0.625, 0.3105], ["Si", 0.375, 0.875, 0.3105], ["Si", 0.625, 0.125, 0.3105], ["Si", 0.875, 0.375, 0.3105], ["Si", 0.625, 0.625, 0.3105], ["Si", 0.875, 0.875, 0.3105], ["Si", 0.0, 0.0, 0.2661], ["Si", 0.25, 0.25, 0.2661], ["Si", 0.0, 0.5, 0.2661], ["Si", 0.25, 0.75, 0.2661], ["Si", 0.5, 0.0, 0.2661], ["Si", 0.75, 0.25, 0.2661], ["Si", 0.5, 0.5, 0.2661], ["Si", 0.75, 0.75, 0.2661], ["Si", 0.125, 0.375, 0.2218], ["Si", 0.375, 0.125, 0.2218], ["Si", 0.125, 0.875, 0.2218], ["Si", 0.375, 0.625, 0.2218], ["Si", 0.625, 0.375, 0.2218], ["Si", 0.875, 0.125, 0.2218], ["Si", 0.625, 0.875, 0.2218], ["Si", 0.875, 0.625, 0.2218], ["Si", 0.0, 0.25, 0.1774], ["Si", 0.25, 0.0, 0.1774], ["Si", 0.0, 0.75, 0.1774], ["Si", 0.25, 0.5, 0.1774], ["Si", 0.5, 0.25, 0.1774], ["Si", 0.75, 0.0, 0.1774], ["Si", 0.5, 0.75, 0.1774], ["Si", 0.75, 0.5, 0.1774], ["Si", 0.125, 0.125, 0.133], ["Si", 0.375, 0.375, 0.133], ["Si", 0.125, 0.625, 0.133], ["Si", 0.375, 0.875, 0.133], ["Si", 0.625, 0.125, 0.133], ["Si", 0.875, 0.375, 0.133], ["Si", 0.625, 0.625, 0.133], ["Si", 0.875, 0.875, 0.133], ["Si", 0.9993, 0.0007, 0.0884], ["Si", 0.251, 0.246, 0.0851], ["Si", 0.9995, 0.4984, 0.0867], ["Si", 0.2484, 0.7496, 0.0898], ["Si", 0.4992, 0.9964, 0.0849], ["Si", 0.7517, 0.25, 0.0914], ["Si", 0.5021, 0.4968, 0.0889], ["Si", 0.7492, 0.7491, 0.0856], ["Si", 0.1195, 0.3673, 0.0405], ["Si", 0.3736, 0.1202, 0.0367], ["Si", 0.1212, 0.8716, 0.0443], ["Si", 0.3691, 0.6174, 0.0469], ["Si", 0.6289, 0.3688, 0.0463], ["Si", 0.8697, 0.1259, 0.0464], ["Si", 0.6252, 0.8693, 0.0376], ["Si", 0.8713, 0.6209, 0.04], ["Si", 0.9692, 0.2601, 0.9975], ["Si", 0.2614, 0.9629, 0.996], ["Si", 0.0196, 0.729, 0.9981], ["Si", 0.227, 0.5172, 0.0006], ["Si", 0.5323, 0.23, 0.999], ["Si", 0.7369, 0.0243, 0.9984], ["Si", 0.4716, 0.7486, 0.9993], ["Si", 0.7651, 0.4692, 0.9982], ["O", 0.1647, 0.0459, 0.7959], ["O", 0.3204, 0.5697, 0.5359], ["O", 0.6463, 0.3748, 0.6619], ["O", 0.287, 0.476, 0.9541], ["Hf", 0.4873, 0.1384, 0.7664], ["O", 0.1577, 0.4071, 0.558], ["O", 0.2863, 0.8444, 0.6809], ["O", 0.9836, 0.2667, 0.8124], ["O", 0.7148, 0.0382, 0.5612], ["O", 0.3595, 0.2771, 0.7978], ["O", 0.0052, 0.5043, 0.9002], ["Sc", 0.1552, 0.7586, 0.6297], ["Sc", 0.231, 0.9364, 0.7408], ["O", 0.9789, 0.5844, 0.7664], ["Sc", 0.177, 0.4216, 0.6245], ["O", 0.799, 0.5548, 0.5451], ["Hf", 0.6749, 0.6887, 0.5397], ["Sc", 0.666, 0.3962, 0.5452], ["O", 0.2485, 0.6087, 0.6405], ["Hf", 0.498, 0.4841, 0.9316], ["O", 0.9298, 0.9638, 0.5988], ["Sc", 0.9854, 0.3909, 0.7556], ["O", 0.4881, 0.2871, 0.7209], ["O", 0.1924, 0.669, 0.9023], ["Hf", 0.4707, 0.8089, 0.8047], ["O", 0.4963, 0.3193, 0.9584], ["O", 0.8181, 0.7742, 0.739], ["O", 0.9788, 0.4582, 0.6081], ["O", 0.4697, 0.9836, 0.4895], ["O", 0.4047, 0.8014, 0.8647], ["O", 0.3858, 0.1448, 0.6482], ["O", 0.7697, 0.4642, 0.814], ["O", 0.3032, 0.2854, 0.4871], ["O", 0.1291, 0.2439, 0.6365], ["O", 0.1291, 0.6289, 0.4592], ["O", 0.0962, 0.0282, 0.6861], ["O", 0.6063, 0.4554, 0.8802], ["Sc", 0.3218, 0.7855, 0.9172], ["Sc", 0.8075, 0.126, 0.7199], ["O", 0.301, 0.7841, 0.7746], ["O", 0.9901, 0.0454, 0.8748], ["Sc", 0.7459, 0.9366, 0.616], ["O", 0.3354, 0.0853, 0.7319], ["O", 0.0758, 0.8374, 0.7553], ["Hf", 0.1995, 0.4749, 0.888], ["O", 0.6309, 0.1243, 0.9824], ["O", 0.1265, 0.626, 0.9891], ["O", 0.0099, 0.1864, 0.9525], ["O", 0.518, 0.4529, 0.497], ["Sc", 0.0146, 0.96, 0.8105], ["Sc", 0.6112, 0.5673, 0.6518], ["O", 0.7691, 0.2951, 0.4961], ["O", 0.511, 0.7814, 0.7331], ["O", 0.7931, 0.3312, 0.5844], ["O", 0.8719, 0.2003, 0.6624], ["Sc", 0.8934, 0.6176, 0.7031], ["Sc", 0.788, 0.4836, 0.8858], ["Sc", 0.9922, 0.2362, 0.8839], ["Hf", 0.1432, 0.6728, 0.7854], ["Hf", 0.3762, 0.8704, 0.5343], ["Hf", 0.0064, 0.6868, 0.8901], ["Sc", 0.6532, 0.8909, 0.7129], ["O", 0.9862, 0.7835, 0.9479], ["O", 0.3714, 0.8583, 0.9828], ["O", 0.7282, 0.5575, 0.7334], ["Hf", 0.458, 0.3133, 0.6521], ["O", 0.9583, 0.4407, 0.6946], ["O", 0.606, 0.2574, 0.8018], ["O", 0.6345, 0.0675, 0.7331], ["Hf", 0.8368, 0.3756, 0.6456], ["O", 0.623, 0.1321, 0.4628], ["O", 0.4443, 0.0085, 0.5728], ["O", 0.6326, 0.7271, 0.8102], ["O", 0.8437, 0.6548, 0.8596], ["O", 0.2638, 0.805, 0.4882], ["Hf", 0.3796, 0.6873, 0.7008], ["Sc", 0.895, 0.0381, 0.541], ["Sc", 0.1434, 0.5761, 0.5292], ["O", 0.7591, 0.7942, 0.4937], ["O", 0.5812, 0.5444, 0.5855], ["Sc", 0.999, 0.9951, 0.937], ["O", 0.7559, 0.7665, 0.5896], ["Sc", 0.3659, 0.384, 0.5368], ["O", 0.5262, 0.2743, 0.5579], ["O", 0.9052, 0.0232, 0.7611], ["O", 0.7952, 0.5727, 0.648], ["O", 0.8705, 0.368, 0.9828], ["Sc", 0.4116, 0.9549, 0.6352], ["O", 0.6964, 0.5135, 0.9533], ["O", 0.6298, 0.631, 0.4626], ["O", 0.1796, 0.538, 0.8267], ["O", 0.0034, 0.4672, 0.4939], ["O", 0.9693, 0.9722, 0.4875], ["O", 0.4724, 0.6734, 0.9515], ["Sc", 0.6313, 0.406, 0.7415], ["O", 0.3707, 0.4169, 0.6056], ["Sc", 0.2222, 0.1803, 0.688], ["O", 0.4986, 0.7473, 0.5453], ["Sc", 0.7892, 0.2831, 0.8157], ["O", 0.1602, 0.3158, 0.7493], ["Sc", 0.9635, 0.3559, 0.5495], ["O", 0.8066, 0.9638, 0.6799], ["O", 0.8247, 0.3032, 0.8798], ["Sc", 0.9559, 0.8917, 0.7094], ["O", 0.4846, 0.7018, 0.6458], ["O", 0.1642, 0.2971, 0.8718], ["O", 0.8284, 0.9846, 0.9596], ["O", 0.2931, 0.3556, 0.6812], ["O", 0.4915, 0.9836, 0.8003], ["Hf", 0.3386, 0.412, 0.7432], ["Sc", 0.4925, 0.3857, 0.8327], ["O", 0.584, 0.9295, 0.6525], ["Sc", 0.5615, 0.106, 0.537], ["O", 0.8051, 0.2983, 0.7474], ["Sc", 0.4003, 0.6216, 0.5926], ["O", 0.0561, 0.7809, 0.8361], ["O", 0.1336, 0.1277, 0.457], ["O", 0.0687, 0.6841, 0.5752], ["O", 0.9855, 0.1802, 0.563], ["O", 0.4873, 0.4812, 0.7797], ["O", 0.2518, 0.5772, 0.7374], ["O", 0.2965, 0.8274, 0.5916], ["O", 0.4699, 0.5114, 0.6957], ["O", 0.3825, 0.4591, 0.8797], ["Hf", 0.7806, 0.6454, 0.7927], ["O", 0.193, 0.9631, 0.9481], ["Sc", 0.1766, 0.2257, 0.8079], ["Sc", 0.9011, 0.6351, 0.5965], ["Sc", 0.0046, 0.113, 0.6291], ["O", 0.9915, 0.7414, 0.6653]]}, "definitions": "The barrier for holes is the channel's valence edge less the insulator's, and that for electrons is the insulator's conduction edge less the channel's. By our own rule, the glass's valence edge passes over one filled level for every 20 anions, which in oxides usually puts it 0.2 to 0.7 eV under the highest, and with nitrogen can put it further. Its conduction edge passes over up to as many empty levels that are spread over fewer than ten atoms.", "run_times": ["r²SCAN and HSE06 on the channel's crystal in our DFT code (8 atoms): 26 s on 16 vCPUs (Intel Xeon).", "melt, quench and vibrations of the glass with PET-MAD, 6 runs (106 atoms): 2,144 to 2,496 s each on 4 vCPUs (AMD EPYC).", "r²SCAN relaxation of the glass in our DFT code, 6 runs (106 atoms): 123 to 432 s each on 16 vCPUs (AMD EPYC).", "levels of the glass in our DFT code, once with HSE06 and twice with dielectric-dependent PBE0, 6 runs (106 atoms): 331 to 593 s each on 16 vCPUs (AMD EPYC).", "melt and quench of the insulator on the channel with PET-MAD, 10 runs (218 atoms): 603 to 1,616 s each on 16 vCPUs (AMD EPYC, Intel Xeon).", "r²SCAN relaxation of the stack in our DFT code, 10 runs (218 atoms): 156 to 332 s each on 16 vCPUs (AMD EPYC, Intel Xeon)."]}